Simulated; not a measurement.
{"formula": "Ti2Si2AsSe", "space_group": "P4mm", "property": "Bader charges", "method": {"name": "r²SCAN, with Bader's analysis of the density", "program": "our DFT code", "known_error": "In our tests on over 100 crystals, our DFT code's and VASP's mean charges of an element differed by 0.01 e in the median, and by about 0.3 e at most, in perchlorates, where our DFT code's match a calculation with all the electrons."}, "notes": ["A Bader charge is not an oxidation state: in a salt it's usually smaller, and in an alloy it also counts how the atoms share the space.", "Our own script averages the atoms' charges, and gives any maximum of the density on a bond between two like atoms of a non-metal or metalloid to those atoms.", "Electrons between the atoms, as in an electride, count as an atom's unless the density has a maximum there."], "values": {"mean_charges_e": {"Ti": 1.44, "Si": -0.52, "As": -0.9, "Se": -0.95}, "mean_basin_volumes_Å3": {"Ti": 9.8, "Si": 16.5, "As": 21.2, "Se": 21.7}}, "structure": {"cell": {"a": 3.483, "c": 7.874}, "sites": [["Ti", "1a", 0, 0, 0], ["Ti", "1b", 0.5, 0.5, 0.4815], ["Si", "2c", 0.5, 0, 0.7409], ["As", "1a", 0, 0, 0.37], ["Se", "1b", 0.5, 0.5, 0.1249]], "relaxed_in": "r²SCAN", "starting_structure": "a calculated one from the Open Quantum Materials Database"}, "ground_state": {"method": "r²SCAN", "program": "our DFT code", "energy_above_hull_meV_per_atom": 43, "magnetic_order": "none"}, "run_times": {"this_property": ["Our DFT code, r²SCAN single point with Bader charges (6 atoms, 968 k-points): 19 s on 4 vCPUs (AMD EPYC)."]}}